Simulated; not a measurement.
{"formula": "Pb6B10O21", "space_group": "P-1", "property": "effective masses", "method": {"name": "r²SCAN without spin–orbit coupling or phonons, as the bare bands' conductivity masses, averaged over each edge's carriers at 300 K", "program": "The DFT code and BoltzTraP2 26.3.1", "known_error": "Without spin–orbit coupling, masses in compounds of Tl, Pb, Bi, Po or At can be far off, and in our tests on two lead chalcogenides were about four times the measured ones or more."}, "notes": ["A carrier's mass is the harmonic mean over directions.", "The distance to the next band is the least at one k-point, among the states within 0.1 eV of the edge.", "Spin–orbit coupling on its heavy atoms can change the masses markedly.", "Coordinates of k are in the reciprocal axes of the conventional cell.", "The remaining notes are on the crystal's structure and ground state.", "The gap in r²SCAN is typically 20 to 30% too narrow, by our tests.", "With spin–orbit coupling a gap in r²SCAN is usually too narrow, so it needn't be nearer the real one than the gap without."], "structure": {"cell": {"a": 6.848, "b": 7.007, "c": 11.185, "alpha": 82.92, "beta": 78.3, "gamma": 61.16}, "sites": [["Pb", "2i", 0.0344, 0.7608, 0.5898], ["Pb", "2i", 0.241, 0.2638, 0.064], ["Pb", "2i", 0.3438, 0.1433, 0.6986], ["B", "2i", 0.1674, 0.5344, 0.2979], ["B", "2i", 0.2179, 0.869, 0.9451], ["B", "2i", 0.2768, 0.8255, 0.2415], ["B", "2i", 0.4444, 0.5672, 0.796], ["B", "2i", 0.4727, 0.3291, 0.4272], ["O", "1a", 0, 0, 0], ["O", "2i", 0.0312, 0.4816, 0.7112], ["O", "2i", 0.1135, 0.7674, 0.2938], ["O", "2i", 0.2328, 0.0375, 0.2379], ["O", "2i", 0.2455, 0.4286, 0.4179], ["O", "2i", 0.2604, 0.6828, 0.8919], ["O", "2i", 0.3519, 0.4227, 0.2002], ["O", "2i", 0.3717, 0.6641, 0.6739], ["O", "2i", 0.3737, 0.9359, 0.9455], ["O", "2i", 0.4475, 0.7778, 0.471], ["O", "2i", 0.4989, 0.6697, 0.2001]], "relaxed_in": "r²SCAN", "starting_structure": "a measured one from the Crystallography Open Database"}, "values": {"electron_mass_mₑ": 1.5, "electron_masses_by_direction_mₑ": {"at 8° from a": 0.8, "at 8° from the normal to the ac plane": 1.5, "normal to the ab plane": 28}, "electron_density_of_states_mass_mₑ": 2.3, "effective_density_of_conduction_states_at_300_K_per_cm3": 8.9e+19, "conduction_bottom_at": "zone-boundary point k = (0.5, 0, 0)", "distance_to_the_next_conduction_band_eV": 0.52, "hole_mass_mₑ": 1.6, "hole_masses_by_direction_mₑ": {"at 11° from the normal to the bc plane": 0.69, "at 4° from b": 2.5, "at 4° from the normal to the ab plane": 14}, "hole_density_of_states_mass_mₑ": 2.1, "effective_density_of_valence_states_at_300_K_per_cm3": 7.7e+19, "valence_top_at": "Γ", "distance_to_the_next_valence_band_eV": 0.23}, "ground_state": {"method": "r²SCAN", "program": "dft", "energy_above_hull_meV_per_atom": 1, "magnetic_order": "none"}, "run_times": {"this_property": ["r²SCAN single point with band energies, 5 runs (37 atoms, 24 k-points): from 20 s (bands at 62 k-points) to 60 s (bands at 304 k-points) on 16 vCPUs (AMD EPYC), summing to 3.5 min.", "BoltzTraP2, band interpolation and Boltzmann transport (37 atoms, 3 bands, 587 irreducible k-points): 6 s on 4 vCPUs (AMD EPYC).", "Together these used 57 vCPU-minutes."]}}